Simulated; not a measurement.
{"formula": "TlGdW2O8", "space_group": "C2/c", "property": "Bader charges", "method": {"name": "r²SCAN, with Bader's analysis of the density", "program": "our DFT code", "known_error": "In our tests on over 100 crystals, our DFT code's and VASP's mean charges of an element differed by 0.01 e in the median, and by about 0.3 e at most, in perchlorates, where our DFT code's match a calculation with all the electrons."}, "notes": ["Sites are numbered by element in the order of the structure's list, and are given only where an element's atoms differ by 0.05 e or more.", "A Bader charge is not an oxidation state: in a salt it's usually smaller, and in an alloy it also counts how the atoms share the space.", "Our own script averages the atoms' charges, and gives any maximum of the density on a bond between two like atoms of a non-metal or metalloid to those atoms.", "The values leave out spin–orbit coupling.", "The remaining notes are on the crystal's structure and ground state.", "In a wide-gap oxide of Ti, V, Nb, Ta, Mo or W, the gap in r²SCAN is typically 0 to 15% below the measured edge of absorption, by our tests.", "r²SCAN can choose the wrong magnetic order, or give one to a crystal that really has none."], "caution": "The crystal's structure or ground state is in some doubt; see the notes after the results.", "structure": {"cell": {"a": 10.746, "b": 10.557, "c": 7.571, "beta": 130.64}, "sites": [["Tl", "4e", 0, 0.2056, 0.25], ["Gd", "4e", 0, 0.7728, 0.25], ["W", "8f", 0.1951, 0.4991, 0.733], ["O", "8f", 0.0245, 0.3936, 0.9725], ["O", "8f", 0.1295, 0.0793, 0.6909], ["O", "8f", 0.1889, 0.4283, 0.4406], ["O", "8f", 0.2286, 0.1566, 0.1303]], "relaxed_in": "r²SCAN", "starting_structure": "a calculated one from the Materials Project"}, "values": {"mean_charges_e": {"Tl": 0.85, "Gd": 2.27, "W": 3.07, "O": -1.16}, "charges_of_unlike_sites_e": {"O1": -1.24, "O2": -1.11, "O3": -1.11, "O4": -1.17}, "mean_basin_volumes_Å3": {"Tl": 25.5, "Gd": 14.2, "W": 9.2, "O": 13.1}}, "ground_state": {"method": "r²SCAN", "program": "our DFT code", "energy_above_hull_meV_per_atom": 0, "magnetic_order": "antiferromagnetic", "kind_of_order_is_decided_in_this_method": false}, "notes_on_the_results": {"notes": ["The remaining notes are on the crystal's structure and ground state.", "The magnetic order is undecided, since the lowest states are too close to rank with confidence."]}, "run_times": {"this_property": ["Our DFT code, r²SCAN single point with Bader charges (24 atoms, 5×5×5 k-mesh, spin-polarised): 2.0 min on 16 vCPUs (Intel Xeon)."]}}